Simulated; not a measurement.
{"film": "amorphous In–Ga–Zn oxide (In:Ga:Zn = 5:1:3)", "defect": "an oxygen vacancy", "method": "Plane-wave PAW DFT in VASP 6.6.1, with the potentials In_d, Ga_d_GW, Zn, O and H, at 450 eV, in a periodic amorphous cell of about 72 metal atoms, made self-consistent at the one k-point (¼, ¼, ¼). Each run begins with a rough one in PBEsol, which in a charged cell gives a BRMIX warning, as it starts from neutral atoms. Every run is a single point at a structure that r²SCAN relaxed in our DFT code, in a cell that a learned potential had quenched. A defect's structure is a minimum from a search about one site. It needn't be the lowest there, nor its charge the stable one. The cell has one defect for about 100 O, and a uniform background cancels any charge. Its O are matched to the perfect film's by the least movement, which also names any vacant site, and a distance from the defect is from the nearest of that site and its H. The O K edge is the absorption of X-rays by one O's 1s electron, in the dipole approximation, as the mean of three polarisations. The cell is made self-consistent, without spin, with a whole 1s electron or half of one taken from that O and from the cell, in the meta-GGA r²SCAN or LAK. With that density held, the empty levels are found at four special k-points. A line's energy is its level, plus the cost in total energy of the whole hole in the same functional, plus one constant for each method, which puts crystalline ZnO's highest peak at 537.6 eV, the median of seven published spectra, which span 1.1 eV. Lines are Gaussians, 1 eV wide at half height, and there are no vibrations or excitations of a second electron. Everything is for 528 to 548 eV. The edge is where the cross-section first reaches 0.25 Mb, the mean energy is weighted by it, and a peak is a maximum that stands out by 3% of the highest. An initial-state shift is the depth of r²SCAN's 1s level with no hole, less the mean in the perfect cell. For that, the levels of the half of the atoms that lie furthest from the defect are aligned with the perfect cell's. The O is the hydroxyl's, or at a vacancy the one within 4 Å whose level the vacancy changes most, up or down. It's compared with the O at the same site of the perfect film. A film's spectrum would be the mean over all its O. The initial-state shifts aren't corrected for the charged defect's periodic images or background. In, Ga and Zn count as bonded to O within 2.65, 2.35 and 2.5 Å, and to H within 2.45, 2.2 and 2.25, and H to O within 1.3.", "film's_making": "The film is modelled by 6 cubic, periodic and stoichiometric cells of 168 atoms, with no surface and no hydrogen of their own. A learned potential cooled each from a melt, at 10 K/ps from 1,900 to 700 K, at no pressure. 2 more of this film's cells were dropped for beginning to crystallise. r²SCAN relaxed the cells to zero pressure, though a cube keeps a shear stress of about 1 GPa, and aged them: it put a vacancy (neutral, and +2) or a proton at each O, or a hydride beside each metal atom, relaxed, undid that and relaxed again, and kept any form that was over 0.04 eV lower with no O–O or metal–metal bond. A wider search can still find lower ones. A sputtered or ALD film isn't made so, and its structure may differ.", "known_errors": "At three sites in r²SCAN with a whole hole, a 3×3×3 mesh in place of the four k-points changed the cross-section by 1% on average, and moved the edge and peaks by at most 0.1 eV, though a faint peak can come or go. No larger cell was tried, and no second code has repeated a spectrum.", "lab_check": "Six measured peaks of crystalline β-Ga₂O₃, In₂O₃ and Mg(OH)₂ were compared with our nearest ones. On the scale that we had fixed beforehand, from the highest peaks of ZnO and MgO, r²SCAN's with a whole hole were 1.0 eV off on average, or 30% of the peaks' spacing, which misses our bar of 15%. That matched different peaks of MgO, so after seeing the spectra we set the scale here on ZnO alone. On it the miss is 0.5 eV (15%) with a whole hole in either functional, which is no fresh test. Half a hole does as well on the oxides, but gives no separate first peak in the hydroxide. The heights weren't checked, and we found no measured spectrum of a film like these or of a defect.", "series": "O K edges: oxygen vacancies in amorphous In–Ga–Zn oxide (In:Ga:Zn = 5:1:3)", "cell": {"name": "cell 4, site 84", "atoms_with_no_defect": "In40 Ga8 Zn24 O96", "side_Å": 13.02, "film's_density_g/cm³": 6.31}, "charge": "+2", "metals_about_the_vacant_site_in_the_perfect_film": "In2Zn2", "atoms_within_4_Å_of_the_defect_or_described_below,_by_their_numbers_in_this_cell,_xyz_in_Å": "the vacant site: 0.00 0.00 0.00; Zn 65: 0.36 1.04 1.99; O 144: 0.66 2.42 0.74; In 4: 0.35 2.19 -1.40; Zn 54: 0.50 -2.01 1.87; In 1: 2.72 -0.46 -0.58; O 78: -0.49 0.91 -2.70; O 95: 2.00 -2.17 0.45; O 132: 2.28 1.42 -1.40; O 148: 1.61 -1.49 -2.20; O 97: 1.31 -0.39 2.81; Ga 43: 0.08 -0.81 -3.02; O 134: -1.43 -1.94 2.03; O 98: -1.37 -1.71 -2.37; O 129: -3.22 0.52 0.02; Zn 68: -2.83 -0.83 -1.49; O 149: -1.25 0.89 2.99; O 133: -1.58 3.15 -0.93; O 127: 3.54 0.80 0.93; Zn 58: 1.60 -3.23 -1.29; Zn 70: -3.03 1.34 2.16", "about_this_form": ["The film doesn't go back once this defect is undone, so its changes include a lasting rearrangement."], "O": "atom 144", "is": "the most changed O within 4 Å", "neighbours_(and_how_many_O_each_metal_has)": "Zn at 1.89 Å (3 O), In at 2.18 Å (5 O), In at 2.27 Å (5 O), In at 2.27 Å (5 O)", "from_the_defect_Å": 2.61, "in_the_perfect_film": "Zn at 1.98 Å (4 O), In at 2.12 Å (5 O), In at 2.17 Å (5 O), In at 2.26 Å (6 O)", "moved_from_there_Å": 0.17, "initial-state_shift_in_r²SCAN_eV": 1.19, "of_which_the_change_from_the_perfect_film_eV": 0.71, "absorption_in_the_perfect_film": {"cross-section_in_Mb_at_every_0.5_eV_from_528_eV": {"r²SCAN, whole hole": "0.00 0.00 0.00 0.00 0.00 0.01 0.03 0.10 0.28 0.59 0.84 0.98 1.11 1.09 0.89 0.76 0.71 0.64 0.60 0.61 0.63 0.64 0.62 0.60 0.62 0.66 0.61 0.50 0.41 0.35 0.32 0.33 0.33 0.29 0.27 0.26 0.26 0.25 0.27 0.31 0.35", "r²SCAN, half a hole": "0.00 0.00 0.00 0.00 0.01 0.02 0.07 0.17 0.35 0.57 0.73 0.93 1.13 1.13 1.04 0.96 0.85 0.78 0.79 0.79 0.76 0.74 0.72 0.74 0.82 0.87 0.79 0.64 0.51 0.43 0.41 0.42 0.38 0.35 0.33 0.31 0.28 0.28 0.32 0.35 0.37", "LAK, whole hole": "0.00 0.00 0.00 0.00 0.00 0.01 0.04 0.12 0.31 0.60 0.84 0.98 1.10 1.05 0.83 0.72 0.68 0.62 0.58 0.58 0.60 0.61 0.61 0.58 0.61 0.63 0.59 0.49 0.39 0.34 0.32 0.33 0.32 0.29 0.26 0.25 0.26 0.24 0.26 0.31 0.34"}, "peaks_in_eV_(and_Mb)": {"r²SCAN, whole hole": "534.2 (1.14), 538.6 (0.64), 540.5 (0.66)", "r²SCAN, half a hole": "534.2 (1.15), 540.4 (0.87)", "LAK, whole hole": "534.1 (1.12), 540.4 (0.63)"}, "edge_eV": {"r²SCAN, whole hole": 531.94, "r²SCAN, half a hole": 531.76, "LAK, whole hole": 531.88}, "mean_energy_eV": {"r²SCAN, whole hole": 538.2, "r²SCAN, half a hole": 538.39, "LAK, whole hole": 538.17}}, "absorption_with_the_defect": {"cross-section_in_Mb_at_every_0.5_eV_from_528_eV": {"r²SCAN, whole hole": "0.00 0.00 0.00 0.00 0.00 0.01 0.05 0.11 0.26 0.66 1.19 1.28 1.07 0.99 0.90 0.76 0.75 0.73 0.57 0.46 0.47 0.47 0.45 0.47 0.49 0.46 0.44 0.44 0.44 0.41 0.40 0.41 0.39 0.37 0.35 0.30 0.28 0.30 0.30 0.30 0.34", "r²SCAN, half a hole": "0.00 0.00 0.00 0.00 0.00 0.02 0.07 0.16 0.35 0.71 1.07 1.14 1.14 1.15 1.02 1.00 1.08 0.94 0.75 0.67 0.63 0.57 0.57 0.60 0.59 0.57 0.56 0.54 0.51 0.47 0.47 0.48 0.47 0.44 0.38 0.34 0.33 0.33 0.32 0.35 0.39", "LAK, whole hole": "0.00 0.00 0.00 0.00 0.00 0.02 0.08 0.14 0.31 0.77 1.19 1.15 0.99 0.98 0.88 0.71 0.72 0.70 0.54 0.43 0.45 0.47 0.44 0.46 0.47 0.45 0.42 0.43 0.43 0.39 0.39 0.41 0.39 0.36 0.33 0.28 0.27 0.29 0.29 0.30 0.34"}, "peaks_in_eV_(and_Mb)": {"r²SCAN, whole hole": "533.3 (1.32)", "r²SCAN, half a hole": "534.3 (1.16), 535.9 (1.08), 539.6 (0.60)", "LAK, whole hole": "533.2 (1.23), 536.2 (0.74), 539.9 (0.47)"}, "edge_eV": {"r²SCAN, whole hole": 531.99, "r²SCAN, half a hole": 531.77, "LAK, whole hole": 531.88}, "mean_energy_eV": {"r²SCAN, whole hole": 538.12, "r²SCAN, half a hole": 538.22, "LAK, whole hole": 538.05}}, "change_from_the_perfect_film_eV": {"edge": {"r²SCAN, whole hole": 0.05, "r²SCAN, half a hole": 0.01, "LAK, whole hole": 0.0}, "mean energy": {"r²SCAN, whole hole": -0.08, "r²SCAN, half a hole": -0.16, "LAK, whole hole": -0.11}}, "run_times": ["r²SCAN ground state, with core levels and field gradients, in VASP, 2 runs (167 to 168 atoms): 646 to 704 s each on 16 vCPUs (AMD EPYC).", "r²SCAN single point with a core hole, and its absorption at that density, in VASP, 2 runs (167 to 168 atoms): 2,181 to 2,378 s each on 16 vCPUs (AMD EPYC, Intel Xeon).", "r²SCAN single point with half a core hole, and its absorption at that density, in VASP, 2 runs (167 to 168 atoms): 2,211 to 2,340 s each on 16 vCPUs (AMD EPYC).", "LAK single point with a core hole, and its absorption at that density, in VASP, 2 runs (167 to 168 atoms): 2,368 to 3,065 s each on 16 vCPUs (AMD EPYC, Intel Xeon).", "LAK ground state, with core levels and field gradients, in VASP, 2 runs (167 to 168 atoms): 754 to 1,178 s each on 16 vCPUs (AMD EPYC)."]}